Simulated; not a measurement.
{"material": "amorphous SiO₂/largely crystalline HfO₂ with an oxide layer of 50% Ce and 50% Gd, at 10.9×10¹⁴ cations/cm²", "family": "thinner and thicker dipole layers between amorphous silica and largely crystalline hafnia", "design": {"dopant": "Ce", "codopant": "Gd", "share": 50, "cations": 12}, "added_cations_1e14_per_cm2": {"Ce": 5.44, "Gd": 5.44}, "method": "Learned potentials made this structure. NEP89 quenched the two films, and PET-MAD relaxed them, and then, with every mass set to 25 u, melted the middle of the stack at 5000 K, held it at 3200 K for 4.5 ps, cooled it to 1400 K in 9 ps and then to 100 K, and relaxed it. r²SCAN in VASP at 420 eV (PAW, Γ point, dipole correction) then relaxed it for up to 12 steps, towards 0.12 eV/Å. Atoms tagged 0 stayed where the potentials put them, and those tagged 2 moved as one body. A threshold shift is the vacuum step of a blank, which is the same stack with a layer of HfO₂, less this stack's. The learned potential is poor for open 4f shells, so it melted Y in place of Gd, and only the DFT relaxation tells the two apart. There Gd is trivalent, with its 4f electrons held in the core, so their levels are left out of the gap. Our DFT code has no PAW file of Eu, Gd or Yb with 4f in the core, so VASP calculated these cells. The undoped ones are our DFT code's. The blank's layer has as many cations as this one. What HSE06 adds to the blank is taken from a blank with eight. No cell was tested for whether bonds still join the silica to the hafnia.", "check_against_measurements": "At this dose the method failed its check. With La, Al and Y, mean shifts from the blank were 0.37 V off, where predicting no shift gives 0.29, though the three came out in the measured order. From the stack with no layer, which wasn't the check's zero, they were 0.20 V off. The measured values were interpolated or scaled from other doses, and the other elements and quantities are unchecked at this one. No measured shift was compared for Ce. Measured with Gd alone, in other stacks: about −0.35 V from a cap of unknown dose, though +0.11 V without the gate's silicon overlayer (Caraveo-Frescas et al., Applied Physics Letters, 2012).", "limits": "There is no silicon channel, gate metal or fixed charge, and the layer was put at the interface by hand. The potentials have no explicit long-range electrostatics. PET-MAD's energies favour large dipoles more than r²SCAN's do, so it probably exaggerates differences between layers. The slab's free faces can set its gap. The melt's height is fixed by an assumed volume for each oxide, which the added thickness mostly repeats.", "note": "This is one small glass. Its step scatters from glass to glass by 0.6 to 1.2 V, depending on the layer, so only the mean of many is a prediction. A state's shares are of its weight inside VASP's PAW spheres, and another division would give other shares.", "zero_of_the_shifts": "The blank only adds HfO₂ to HfO₂, which should shift nothing, yet its vacuum step lies 0.41 ± 0.05 V from that of the stack with no layer, for an unknown cause. So the zero of these shifts is unsure by about that much, and those from the blank were mostly more negative than the measured ones.", "threshold_shift_of_all_cells_V": {"mean": -0.702, "standard_error": 0.07, "cells": 125, "mean_from_the_stack_with_no_layer": -0.285}, "r2SCAN": {"vacuum_step_hafnia_less_silica_eV": -1.194, "slab_gap_eV": 1.652, "highest_filled_state_shares": {"O": 0.88, "Si": 0.0, "Hf": 0.05, "Ce": 0.02, "Gd": 0.04}, "lowest_empty_state_shares": {"O": 0.01, "Si": 0.0, "Hf": 0.0, "Ce": 0.99, "Gd": 0.0}, "threshold_shift_V": -0.798, "largest_force_left_eV_per_angstrom": 0.098, "dopants": {"Ce": {"effective_coordination_number": 5.18, "oxygen_bond_angstrom": 2.261, "share_of_its_oxygens_on_Si": 0.41, "share_of_its_oxygens_on_Hf": 0.37}, "Gd": {"effective_coordination_number": 6.21, "oxygen_bond_angstrom": 2.347, "share_of_its_oxygens_on_Si": 0.5, "share_of_its_oxygens_on_Hf": 0.27}}, "Si_O_Si_bridges": 40, "oxygens_on_one_Si": 16, "O_O_bonds": 0}, "structure_from_the_learned_potentials": {"cell_angstrom": [10.5, 10.5, 31.0], "elements": "O O Si O Si Si Si O O O O Si O O O O O O O Si O Si O Si O Si Si O O Si O Si O O O O O Si O O Si O Si Si O O Si O O O O Si Si O O O Si O Si O O O O O O O O Si O Si Si O Hf O O Hf O Hf O O Hf O Hf O O O O O Hf Hf O O Hf O O O O Hf O O Hf O O O O O O O Hf Hf O O O O Hf O Hf O Hf Hf O O Hf Hf Hf O O Hf O O Hf O Hf O O O O Hf O Hf O O O O O Ce Gd O O O O O O Gd O Gd Ce O Ce O O O O O Ce Gd O O O O Gd O Ce O O Gd Ce", "tags": "011100011011011010010101011011011011110001000101111110110001100010011101221111111222212112211211212112111122122121222221122211212222211122112121111111111111111111111111111111111", "positions_angstrom": [[1.367, 3.552, 9.036], [2.268, 4.708, 11.312], [6.816, 4.964, 9.568], [9.857, 4.333, 14.916], [2.68, 0.043, 7.241], [1.785, 3.06, 7.54], [7.221, 2.867, 5.925], [9.596, 2.131, 17.188], [10.196, 4.271, 10.831], [1.906, 1.447, 7.473], [4.139, 8.066, 10.687], [2.603, 7.034, 14.608], [5.672, 4.278, 8.628], [0.018, 7.988, 11.791], [6.842, 8.392, 11.027], [3.459, 10.0, 8.587], [2.608, 6.692, 16.193], [0.466, 3.497, 6.615], [2.461, 7.602, 8.567], [0.533, 3.164, 14.739], [6.526, 1.433, 5.524], [10.322, 8.001, 13.436], [8.234, 2.994, 7.277], [7.447, 9.847, 10.601], [9.153, 5.465, 6.547], [5.577, 7.409, 11.213], [6.682, 3.119, 18.563], [6.089, 9.77, 6.758], [9.8, 9.401, 14.005], [2.217, 0.958, 11.966], [8.081, 5.749, 8.866], [0.084, 9.344, 10.906], [1.505, 2.236, 11.274], [5.876, 3.805, 6.138], [6.848, 0.542, 11.483], [9.051, 9.942, 11.02], [5.964, 5.971, 10.553], [1.192, 3.679, 10.625], [10.291, 7.312, 7.86], [7.688, 7.738, 7.335], [4.943, 3.433, 7.449], [1.544, 3.111, 16.014], [8.811, 6.591, 7.668], [9.366, 3.856, 6.395], [3.839, 0.305, 6.093], [5.503, 7.041, 12.842], [5.399, 0.698, 6.49], [4.09, 3.497, 12.885], [8.333, 4.709, 12.682], [9.271, 6.833, 13.813], [7.764, 8.12, 17.086], [8.852, 5.336, 14.096], [8.81, 3.691, 11.462], [5.242, 8.067, 8.548], [7.518, 3.822, 10.466], [7.695, 3.265, 19.837], [3.756, 8.474, 9.119], [8.5, 3.417, 5.005], [6.584, 8.789, 7.925], [2.631, 1.06, 13.557], [7.54, 5.294, 15.018], [1.533, 9.385, 6.945], [3.312, 3.668, 7.238], [7.314, 9.8, 8.974], [9.095, 2.24, 11.97], [0.505, 9.265, 9.337], [5.182, 1.82, 7.68], [5.202, 8.245, 14.017], [5.193, 3.502, 19.133], [2.727, 4.382, 12.844], [1.046, 8.33, 8.123], [6.487, 1.702, 17.749], [8.28, 9.735, 24.46], [4.782, 0.67, 25.987], [4.265, 10.073, 17.656], [1.13, 0.25, 20.618], [1.286, 9.465, 22.28], [4.768, 5.482, 20.065], [8.239, 9.508, 22.33], [4.781, 9.377, 22.351], [9.971, 2.801, 21.873], [10.028, 5.603, 24.179], [1.276, 4.484, 24.464], [3.03, 0.347, 24.176], [3.029, 5.594, 24.169], [8.159, 6.919, 21.93], [10.03, 0.352, 24.168], [10.171, 1.807, 14.575], [1.268, 5.545, 20.495], [6.53, 7.07, 25.561], [1.278, 0.669, 25.989], [6.291, 4.857, 21.205], [8.734, 8.126, 18.796], [1.276, 3.111, 25.938], [10.14, 4.164, 20.287], [8.408, 4.16, 22.352], [4.775, 3.112, 25.942], [8.337, 5.32, 20.571], [3.028, 3.068, 23.982], [2.878, 9.698, 20.173], [6.653, 2.814, 21.708], [8.277, 5.923, 25.995], [4.942, 0.78, 15.221], [1.167, 4.239, 22.309], [1.328, 6.976, 22.015], [6.336, 1.085, 20.446], [10.029, 8.326, 23.981], [6.529, 8.324, 23.978], [6.497, 8.241, 21.862], [10.03, 7.073, 25.566], [4.779, 5.921, 25.983], [1.733, 9.691, 16.185], [10.03, 3.076, 23.981], [8.284, 1.628, 22.076], [3.03, 7.068, 25.557], [3.029, 8.32, 23.973], [10.031, 1.819, 25.562], [6.531, 0.351, 24.17], [6.53, 1.817, 25.566], [2.772, 2.901, 21.896], [5.828, 7.97, 15.459], [8.281, 0.669, 25.988], [1.279, 9.734, 24.46], [3.03, 1.817, 25.566], [10.016, 7.998, 21.902], [3.175, 4.661, 20.907], [8.279, 8.364, 25.934], [3.044, 8.27, 21.638], [4.779, 8.362, 25.931], [8.281, 3.111, 25.936], [4.779, 4.48, 24.463], [6.53, 5.599, 24.172], [8.28, 4.486, 24.466], [1.076, 0.439, 18.399], [1.166, 1.615, 22.206], [9.999, 1.486, 20.227], [1.282, 8.363, 25.932], [4.781, 9.734, 24.46], [4.695, 2.535, 21.993], [8.223, 0.227, 20.483], [1.282, 5.922, 25.99], [9.97, 6.71, 20.181], [6.524, 3.072, 23.985], [0.077, 8.315, 17.811], [4.698, 6.026, 18.168], [2.2, 8.462, 17.935], [9.977, 10.328, 16.676], [8.006, 0.464, 15.533], [1.165, 7.486, 14.121], [4.831, 7.138, 21.251], [1.411, 3.717, 13.507], [5.026, 4.824, 15.651], [7.575, 6.333, 19.021], [8.677, 0.646, 13.238], [3.591, 8.252, 14.189], [5.786, 4.678, 13.722], [5.082, 1.126, 12.926], [3.337, 2.243, 17.593], [4.39, 1.136, 19.19], [7.268, 4.102, 17.416], [8.488, 10.214, 18.401], [7.181, 8.894, 20.103], [2.455, 1.929, 20.116], [6.771, 2.549, 13.935], [0.802, 2.653, 18.377], [6.525, 6.222, 16.859], [1.694, 4.616, 18.619], [1.13, 10.283, 11.687], [3.7, 0.724, 11.343], [9.984, 9.35, 20.4], [3.356, 4.632, 16.973], [2.522, 7.12, 19.779], [7.931, 2.644, 15.85], [5.744, 9.593, 13.359], [3.082, 5.725, 13.709], [6.461, 9.929, 16.7], [3.016, 0.855, 15.862]]}, "structure_after_r2SCAN": {"cell_angstrom": [10.5, 10.5, 31.0], "elements": "O O Si O Si Si Si O O O O Si O O O O O O O Si O Si O Si O Si Si O O Si O Si O O O O O Si O O Si O Si Si O O Si O O O O Si Si O O O Si O Si O O O O O O O O Si O Si Si O Hf O O Hf O Hf O O Hf O Hf O O O O O Hf Hf O O Hf O O O O Hf O O Hf O O O O O O O Hf Hf O O O O Hf O Hf O Hf Hf O O Hf Hf Hf O O Hf O O Hf O Hf O O O O Hf O Hf O O O O O Ce Gd O O O O O O Gd O Gd Ce O Ce O O O O O Ce Gd O O O O Gd O Ce O O Gd Ce", "tags": "011100011011011010010101011011011011110001000101111110110001100010011101221111111222212112211211212112111122122121222221122211212222211122112121111111111111111111111111111111111", "positions_angstrom": [[1.367, 3.552, 9.036], [2.119, 4.772, 11.289], [6.795, 4.988, 9.561], [9.694, 4.506, 14.939], [2.68, 0.043, 7.241], [1.785, 3.06, 7.54], [7.221, 2.867, 5.925], [9.216, 2.115, 17.05], [10.084, 4.302, 10.744], [1.906, 1.447, 7.473], [4.106, 8.082, 10.683], [2.386, 6.965, 14.535], [5.672, 4.278, 8.628], [-0.081, 7.989, 11.77], [6.803, 8.384, 11.039], [3.459, 10.0, 8.587], [2.383, 6.625, 16.115], [0.466, 3.497, 6.615], [2.461, 7.602, 8.567], [0.275, 3.269, 14.707], [6.526, 1.433, 5.524], [10.14, 7.973, 13.4], [8.234, 2.994, 7.277], [7.382, 9.842, 10.594], [9.153, 5.465, 6.547], [5.529, 7.417, 11.21], [6.221, 3.146, 18.397], [6.089, 9.77, 6.758], [9.748, 9.403, 14.017], [2.056, 0.996, 11.947], [8.081, 5.749, 8.866], [0.006, 9.342, 10.881], [1.376, 2.294, 11.278], [5.876, 3.805, 6.138], [6.759, 0.521, 11.478], [8.979, 9.929, 10.991], [5.931, 5.982, 10.554], [1.082, 3.72, 10.591], [10.291, 7.312, 7.86], [7.688, 7.738, 7.335], [4.943, 3.433, 7.449], [1.261, 3.106, 15.988], [8.811, 6.591, 7.668], [9.366, 3.856, 6.395], [3.839, 0.305, 6.093], [5.35, 7.05, 12.826], [5.399, 0.698, 6.49], [3.866, 3.437, 12.816], [8.283, 4.672, 12.66], [8.942, 6.931, 13.734], [7.599, 8.122, 16.887], [8.641, 5.404, 14.062], [8.737, 3.685, 11.421], [5.242, 8.067, 8.548], [7.438, 3.82, 10.452], [7.176, 3.275, 19.718], [3.756, 8.474, 9.119], [8.5, 3.417, 5.005], [6.584, 8.789, 7.925], [2.405, 1.089, 13.543], [7.292, 5.298, 14.928], [1.533, 9.385, 6.945], [3.312, 3.668, 7.238], [7.314, 9.8, 8.974], [9.041, 2.213, 11.84], [0.505, 9.265, 9.337], [5.182, 1.82, 7.68], [4.924, 8.257, 13.95], [4.707, 3.609, 18.846], [2.54, 4.372, 12.807], [1.046, 8.33, 8.123], [6.096, 1.72, 17.603], [7.759, 9.716, 24.27], [4.261, 0.652, 25.797], [3.893, 10.003, 17.585], [0.632, 0.218, 20.453], [0.781, 9.44, 22.106], [4.249, 5.517, 19.96], [7.726, 9.512, 22.151], [4.273, 9.397, 22.163], [9.47, 2.773, 21.7], [9.506, 5.584, 23.989], [0.754, 4.465, 24.274], [2.509, 0.328, 23.986], [2.507, 5.576, 23.979], [7.653, 6.927, 21.745], [9.509, 0.333, 23.978], [9.87, 1.952, 14.487], [0.792, 5.501, 20.391], [6.009, 7.052, 25.371], [0.757, 0.65, 25.798], [5.773, 4.837, 21.04], [8.374, 8.109, 18.682], [0.754, 3.092, 25.748], [9.66, 4.144, 20.122], [7.905, 4.144, 22.177], [4.254, 3.094, 25.752], [7.855, 5.311, 20.429], [2.506, 3.05, 23.792], [2.375, 9.644, 20.015], [6.158, 2.801, 21.561], [7.756, 5.904, 25.804], [4.694, 0.783, 15.16], [0.656, 4.199, 22.136], [0.848, 6.955, 21.882], [5.88, 1.088, 20.262], [9.507, 8.307, 23.791], [6.008, 8.305, 23.788], [6.02, 8.26, 21.683], [9.508, 7.054, 25.376], [4.258, 5.902, 25.793], [1.461, 9.561, 16.114], [9.509, 3.057, 23.79], [7.786, 1.622, 21.897], [2.509, 7.049, 25.367], [2.508, 8.302, 23.783], [9.51, 1.8, 25.372], [6.01, 0.333, 23.98], [6.009, 1.798, 25.376], [2.276, 2.859, 21.74], [5.482, 7.993, 15.421], [7.759, 0.651, 25.798], [0.758, 9.716, 24.27], [2.508, 1.799, 25.376], [9.548, 7.97, 21.755], [2.71, 4.636, 20.842], [7.758, 8.346, 25.744], [2.567, 8.25, 21.515], [4.257, 8.344, 25.741], [7.76, 3.092, 25.746], [4.258, 4.461, 24.273], [6.009, 5.58, 23.982], [7.758, 4.468, 24.276], [0.656, 0.45, 18.23], [0.659, 1.583, 22.036], [9.513, 1.448, 20.072], [0.76, 8.344, 25.742], [4.259, 9.715, 24.27], [4.193, 2.446, 21.73], [7.751, 0.214, 20.324], [0.76, 5.903, 25.8], [9.521, 6.677, 20.08], [6.003, 3.054, 23.795], [-0.231, 8.272, 17.8], [4.309, 6.144, 18.088], [1.937, 8.323, 17.824], [9.657, 10.198, 16.548], [7.707, 0.469, 15.384], [0.901, 7.238, 14.053], [4.367, 7.131, 21.163], [1.202, 3.786, 13.491], [4.795, 4.711, 15.595], [7.192, 6.366, 18.875], [8.562, 0.644, 13.156], [3.299, 8.228, 14.069], [5.518, 4.73, 13.616], [4.943, 1.159, 12.882], [3.006, 2.123, 17.502], [3.925, 1.047, 19.139], [6.946, 4.105, 17.308], [8.07, 10.195, 18.262], [6.699, 8.896, 19.908], [1.973, 1.888, 19.978], [6.534, 2.594, 13.776], [0.386, 2.648, 18.246], [6.214, 6.247, 16.774], [1.316, 4.602, 18.553], [0.973, 10.327, 11.688], [3.527, 0.735, 11.319], [9.498, 9.326, 20.26], [3.136, 4.508, 16.961], [2.139, 7.042, 19.712], [7.6, 2.651, 15.746], [5.465, 9.588, 13.276], [2.998, 5.692, 13.662], [6.181, 9.954, 16.657], [2.728, 0.767, 15.762]]}, "run_times": ["melt and quench of 2 cells with the learned potential PET-MAD, 64 runs (177 atoms): 2,506 to 5,642 s each on 4 vCPUs (AMD EPYC, Intel Xeon).", "r²SCAN relaxation in VASP, 128 runs (177 atoms): 2,319 to 20,330 s each on 16 vCPUs (AMD EPYC, Intel Xeon).", "HSE06 single point in VASP, 4 runs (177 atoms): 1,984 to 5,320 s each on 16 vCPUs (AMD EPYC)."]}